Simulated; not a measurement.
{"formula": "Li2AgBiCl6", "space_group": "R3", "property": "spin–orbit splittings at the band edges", "method": {"name": "r²SCAN with spin–orbit coupling", "program": "dft", "known_error": "In our tests on 11 semiconductors with no atom heavier than tellurium, r²SCAN's split-off energies were typically 5% under the measured ones (in Carrier and Wei, arXiv:cond-mat/0403409), while its gaps are usually too narrow, and its spin splittings have had only one test against measurement (Sakano et al., arXiv:1205.3005)."}, "notes": ["The bands, and so the gap, were made self-consistent with spin–orbit coupling, with no atom moved.", "Coordinates of k are in the reciprocal axes of the conventional cell.", "The remaining notes are on the crystal's structure and ground state.", "r²SCAN puts Cu's and Ag's filled d levels too high, so such a compound's gap is typically 1 to 2 eV too narrow, and can close.", "With spin–orbit coupling a gap in r²SCAN is usually too narrow, so it needn't be nearer the real one than the gap without."], "values": {"r²SCAN_gap_without_the_coupling_eV": 3.41, "r²SCAN_gap_with_the_coupling_eV": 2.62, "valence_top_at": "near k = (0, 0.44, 1.22)", "conduction_bottom_at": "near k = (0.28, 0.28, 0.33)", "valence_spin_splitting_meV": 13, "valence_spin_splitting_coefficient_α_eV_Å": 0.11, "conduction_spin_splitting_meV": 120}, "structure": {"cell": {"a": 6.672, "c": 18.049}, "sites": [["Li", "3a", 0, 0, 0], ["Li", "3a", 0, 0, 0.486], ["Ag", "3a", 0, 0, 0.2015], ["Bi", "3a", 0, 0, 0.6869], ["Cl", "9b", 0.0087, 0.6329, 0.2562], ["Cl", "9b", 0.0126, 0.3723, 0.7561]], "relaxed_in": "r²SCAN", "starting_structure": "a calculated one from the Alexandria database"}, "ground_state": {"method": "r²SCAN", "program": "dft", "energy_above_hull_meV_per_atom": 2, "magnetic_order": "none"}, "notes_on_the_results": {"notes": ["Without the coupling, the conduction edge at the zone-boundary point k = (0, 0, 1.5) has three levels within 1.03 eV. With it, the second pair of levels there lies 1.65 eV higher than the first, and the third 2.37 eV higher. The closest fit to one threefold level has a split-off energy of 1.80 eV. That doesn't count as a value, since levels so far apart may be unrelated, and fit by chance.", "Without the coupling, the valence edge isn't a threefold level that lies clear of the other bands, so it gets no split-off energy.", "Spins at the valence edge: the band's two branches lie 13 meV apart. The edge lies 0.098 Å⁻¹ from the zone-boundary point k = (0, 0.5, 1), where time reversal makes them meet, and 2.3 meV higher than the band there. Near that point they part by 2αk, with a linear coefficient α of 0.11 eV Å roughly across [2 1 −1] and next to nothing along it. The spins point towards the point or away from it, in a radial pattern, one way where k lies roughly along [1 0 3] and the other way where it lies across that. Their component along any one axis makes up at most 53% of their squared length, with each direction of k weighted by its splitting squared. The points that are equivalent to it, or nearly, have other axes, and over them all the share is 36%. Rashba's pattern makes up 14% of the spins' squared length, with the same weights.", "Spins at the conduction edge: the band's two branches lie 116 meV apart. The edge is a valley away from the k-points at which time reversal makes them meet, so it has no linear coefficient. Of such points the band comes nearest to the edge at Γ, 9.2 meV higher, near which its branches part by 2αk, with α of 0.08 eV Å along [0 0 1] and 0.06 across it."]}, "run_times": {"this_property": ["r²SCAN+SOC single point with band energies (10 atoms, 50 k-points, with a search for the band edges over many further k-points): 43 s on 16 vCPUs (Intel Xeon)."]}}